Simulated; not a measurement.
{"formula": "Mg5Zn3", "space_group": "C2/m", "property": "orbital make-up of the electronic states", "method": {"name": "r²SCAN, with Löwdin's projections of the states", "program": "our DFT code", "known_error": "In our tests on 61 crystals, our DFT code and VASP agreed within 0.05 eV on a centre and 1 point on a share nine times in ten, but another choice of orbitals often changes a share by 10 to 60% of itself, and typically moves a centre by 0.1 eV, or by 0.3 for an early metal's d and 0.7 for a metal's p."}, "notes": ["Our DFT code projects the states on free atoms' orbitals, made orthogonal by Löwdin's method, and our own script averages over energy, so counts and shares are approximate.", "A shell's centre is the mean energy of the middle 80% of its filled states, over all its element's atoms, and its marks are the means around their 10% and 90% points. Its count includes its share of the bonds, so a formally empty shell has one too.", "In our tests against measurement (in arXiv:1505.05245 and arXiv:2007.11150), r²SCAN put the d states of Zn and Cd 1.6 to 3.2 eV too high.", "Energies are from the Fermi level, and states are counted down to −17 eV. A shell may have gaps between its marks, so its centre is a mean and needn't be a level. Weight in a distant band can pull a mark far out, and the centre too.", "Densities of states are of both spins, and are converged to about 5%, except beside narrow peaks and in dips. Those at the Fermi level are averaged over about 0.1 eV, so beside a steep edge they take in its tail."], "caution": "Some of these results are doubtful; see the notes after them.", "values": {"filled_shells": {"Zn 3d": {"electrons_per_atom": 10.0, "centre_eV": -7.65, "lower_mark_eV": -7.9, "upper_mark_eV": -7.5}}, "states_at_the_fermi_level_per_eV_per_atom": 0.34, "mean_states_per_eV_per_atom_in_ranges_from_the_fermi_level": {"−1.5 to 0 eV": 0.32, "−0.3 to 0 eV": 0.32, "0 to 0.3 eV": 0.37, "0 to 1.5 eV": 0.37}, "shares_at_the_fermi_level_percent": {"Zn 3d": 1, "the rest": 99}, "states_at_the_fermi_level_per_eV_per_atom_of_its_element": {"Zn 3d": 0.005}}, "structure": {"cell": {"a": 5.352, "b": 15.025, "c": 7.967, "beta": 108.67}, "sites": [["Mg", "4i", 0.25, 0, 0.4996], ["Mg", "8j", 0.1043, 0.3203, 0.7017], ["Mg", "8j", 0.1778, 0.1008, 0.8588], ["Zn", "4g", 0, 0.2505, 0], ["Zn", "4h", 0, 0.1639, 0.5], ["Zn", "4i", 0.3442, 0, 0.1724]], "relaxed_in": "r²SCAN", "starting_structure": "a calculated one from the Alexandria database"}, "ground_state": {"method": "r²SCAN", "program": "our DFT code", "energy_above_hull_meV_per_atom": 45, "magnetic_order": "none"}, "notes_on_the_results": {"notes": ["Within 1.5 eV of the Fermi level the density of states, per eV and atom and averaged over about 0.1 eV, is highest (0.41) at +1.25 eV. Within 1.5 eV of the Fermi level it is lowest (0.28) at −0.95 eV.", "The rest of the states lies in shells that aren't named, such as most elements' outer s, or in no orbital, as between the atoms. At the Fermi level it is so large that the named shells are a poor description. Most metals' empty p shells aren't projected on, so their neighbours' counts and shares take in part of that weight.", "The remaining notes are on the crystal's structure and ground state.", "Another structure of this formula, one built by analogy with a form of Mg₅Hg₃, in space group P6_3/mcm, lies 13 meV per atom below the crystal."]}, "run_times": {"this_property": ["Our DFT code, r²SCAN single point with density of states (16 atoms, 320 k-points, 1,764-point k-mesh for the density of states): 1.9 min on 16 vCPUs (Intel Xeon)."]}}